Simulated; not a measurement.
{"formula": "LiBC4N4", "space_group": "P-43m", "property": "vacancy", "of": {"defect": "Li vacancy", "charge": 0}, "method": {"name": "r²SCAN supercell, relaxed in a fixed cell", "program": "dft", "known_error": "In 25 pure metals the vacancy's energy was 0.3 eV from the measured one on average and up to 1.1 eV off, and five vacancies other than O's in compounds with a gap were 0.2 to 1.1 eV too low; no alloy or metallic compound was checked, and of magnetic compounds only two oxides, whose O vacancies were 0.3 and 0.9 eV too high."}, "notes": ["It is in a supercell of 80 atoms that repeats every 11.0 Å.", "In the compound the chemical potential of Li is at most its element's, and wherever it is lower, the vacancy costs less by as much.", "Only the neutral defect was calculated, though in a crystal with a gap a charged one may cost less.", "The remaining notes are on the crystal's structure and ground state.", "The gap in r²SCAN is typically 20 to 30% too narrow, by our tests."], "caution": "Some of these results are doubtful; see the notes after them.", "structure": {"cell": {"a": 5.491}, "sites": [["Li", "1a", 0, 0, 0], ["B", "1b", 0.5, 0.5, 0.5], ["C", "4e", 0.3334, 0.3334, 0.3334], ["N", "4e", 0.2125, 0.2125, 0.2125]], "relaxed_in": "r²SCAN", "starting_structure": "a measured one from the Crystallography Open Database"}, "values": {"formation_energy_with_its_atom_put_in_its_element_eV": 8.07, "the_same_with_no_atom_moved_eV": 8.15, "element_as": "bcc Li (space group Im-3m)", "change_of_net_moment_muB": 1.0}, "ground_state": {"method": "r²SCAN", "program": "dft", "energy_above_hull_meV_per_atom": 442, "magnetic_order": "none"}, "notes_on_the_results": {"notes": ["Relaxing moves the nearest atoms: 4 N by 0.01 Å outwards. That counts only the distance from the site, and the whole move is up to 0.41 Å.", "The crystal's gap in r²SCAN is 6.87 eV, and the vacancy leaves 1.0 electrons in it, about 0.4 eV above the valence band, and 1.0 empty states in it, about 0.4 eV above the valence band.", "Many real oxides, nitrides and halides trap a hole on one or two anions beside a cation's vacancy, and a functional without exact exchange tends to spread it. So such a vacancy's empty levels may lie much deeper in the gap, and nothing here shows that it is a shallow acceptor.", "A learned potential (PET-OMat) gave DFT its first guess. It also pushed the atoms around this vacancy to look for other minima, and the lowest that it reached in that way led DFT to the form that counts. Such a search can miss a still lower one. Also relaxed: the same site from its first guess, 0.07 eV higher (its largest move is N's 0.01 Å)."]}, "run_times": {"this_property": ["The learned potential PET-OMat, relaxations of a supercell with a vacancy (79 atoms, 1 defect position): 4.5 min on 16 vCPUs (AMD EPYC).", "r²SCAN relaxation in a fixed cell, 5 runs (4 k-points): from 11 s (79 atoms, 5 steps) to 28 s (79 atoms, spin-polarised, 7 steps) on 16 vCPUs, summing to 78 s.", "r²SCAN single point, 5 runs (79 atoms, spin-polarised): from 11 s (4 k-points) to 23 s (3×3×3 k-mesh) on 16 vCPUs (AMD EPYC), summing to 79 s.", "r²SCAN single point, 4 runs: from 7 s (10 atoms, 32 k-points) to 47 s (79 atoms, 4 k-points, spin-polarised) on 4 vCPUs (Intel Xeon), summing to 1.9 min.", "Together these used 2.0 vCPU-hours.", "Its runs, timed or not, include those on the perfect crystal, but not any shared ones behind its element's energy."]}}